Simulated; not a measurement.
{"material": "YSb on β-Ga₂O₃(001)", "family": "contacts to zinc oxide and gallium oxide", "design": {"semiconductor": "beta-Ga2O3", "face": "(001)", "contact": "YSb"}, "name": "YSb on β-Ga₂O₃(001)", "semiconductor": "beta-Ga2O3", "semiconductor_face": "(001)", "contact": "YSb", "contact_structure": "rock salt", "contact_space_group": "Fm-3m", "spin": "none, so any magnetic order is left out", "terminating_element": null, "segregated_element": null, "method": "Periodic cells of alternating semiconductor and contact, each with two interfaces and its own orientation of the contact, which takes the strain. The learned potential PET-MAD chose each cell's endings and arrangement. The DFT code then relaxed all but the semiconductor's middle in r²SCAN (PAW, 480 eV). A barrier joins r²SCAN's Fermi level to the bulk's HSE06 band edges through the electrostatic potential in that middle. It and the interface energy are means of the cell's two interfaces. The interface energy is against the bulk semiconductor and the strained contact, whose strain energy is the learned potential's, at the chemical potentials given, which are in the middle of any range that is left free, and against the pure element for any added atoms. That with no reservoir has each cell at the potentials that favour it least, of those that the two crystals allow. A relaxation has settled once its forces are under 0.12 eV/Å and the next step promises under 0.03 eV, or once they are under 0.35 eV/Å and two steps have gained under 0.03 eV.", "check_against_measurements": {"summary": "This method failed its comparison with measurements on such contacts. Against published electron barriers of 28 contacts on ZnO and β-Ga₂O₃, it was 0.57 eV off (root mean square), and 0.28 eV too low on average. The difference between two contacts was 0.75 eV off, which is worse than the 0.25 eV of predicting none, as it makes barriers vary with the metal far more than measured ones do. Compounds and interface energies are unchecked. That comparison came before the search was made to favour stoichiometric faces, and a rerun of most of its cases was still worse than predicting none. The calculated gaps of ZnO and β-Ga₂O₃ are only 2.50 and 4.19 eV, against a measured 3.35 (as quoted in Allen's thesis, University of Canterbury, 2008) and 4.88 (as quoted by Mock et al., Physical Review B 96, 245205, 2017), so hole barriers are probably too low. So these values are this method's, and aren't known to be a real contact's.", "properties": {}}, "notes": ["every interface is clean and at 0 K; the search lets the outer 3 to 4 Å of each crystal mix, which for a reactive metal can take up most or all of the contact, as that may be only 11 Å thick", "the search is short and can miss the lowest arrangement, and the barriers have no image lowering or band bending", "the k-mesh is shifted to leave out the zone's centre, so states at a band's very edge aren't sampled; a negative barrier means that the Fermi level lies in the band, and its size is rough", "in choosing the cells, any more or less O than a stoichiometric face has was priced at whichever end of the semiconductor's range of chemical potentials favours it least"], "caution": "Some of these results are doubtful; see the notes after them.", "electron_barrier_eV": 0.04, "hole_barrier_eV": 4.15, "hse06_band_gap_eV": 4.19, "interface_energy_J_per_m2": -2.37, "interface_energy_with_no_reservoir_J_per_m2": -0.02, "values_are": "means over the cells", "cells_without_a_result": 0, "barrier_standard_error_eV": 0.27, "barrier_standard_error_is": "from the 0.27 eV by which such a contact's cells usually scatter", "chemical_potentials_against_the_elements_eV": {"Ga": -2.61, "O": -1.74, "Y": -1.42, "Sb": -1.42}, "cells": [{"contact_face": "(110)", "contact_strains_percent": [3.8, -1.3], "area_angstrom2": 55.9, "formula": "Ga48O79Sb11Y14", "electron_barrier_eV": 0.04, "hole_barrier_eV": 4.15, "interface_energy_J_per_m2": -2.37, "k_mesh": [4, 4, 1], "largest_force_eV_per_angstrom": 0.104, "relaxation_settled": true, "thickest_mixed_layer_angstrom": 0.6, "contact_atoms": 25, "contact_atoms_over_3.6_angstrom_from_the_semiconductors": 13, "structure_from_the_learned_potential": {"lattice_angstrom": [[4.557, 6.128, 0.0], [-4.557, 6.128, 0.0], [-1.397, 3.069, 37.236]], "species": ["Sb", "Sb", "Sb", "Y", "O", "Y", "Y", "Y", "O", "O", "O", "O", "O", "O", "Ga", "Ga", "Ga", "O", "O", "O", "Ga", "Ga", "Ga", "O", "O", "O", "O", "O", "O", "Ga", "Ga", "Ga", "O", "O", "O", "Ga", "Ga", "Ga", "O", "O", "O", "O", "O", "O", "Ga", "Ga", "Ga", "O", "O", "O", "Ga", "Ga", "Ga", "O", "O", "O", "O", "O", "O", "Ga", "Ga", "Ga", "O", "O", "O", "Ga", "Ga", "Ga", "O", "O", "O", "O", "O", "O", "Ga", "Ga", "Ga", "O", "O", "O", "Ga", "Ga", "Ga", "O", "O", "O", "O", "O", "O", "Ga", "Ga", "Ga", "O", "O", "O", "Ga", "Ga", "Ga", "O", "O", "O", "O", "O", "O", "Ga", "Ga", "Ga", "O", "O", "O", "Ga", "Ga", "Ga", "O", "O", "O", "O", "O", "O", "Ga", "Ga", "Ga", "O", "O", "O", "Ga", "Ga", "Ga", "O", "O", "O", "O", "O", "Y", "O", "Y", "Y", "Y", "Sb", "Sb", "Y", "Y", "Sb", "Sb", "Y", "Y", "Sb", "Sb", "Y", "Y", "Sb", "Sb"], "cartesian_positions_angstrom": [[0.65, 3.189, -15.318], [0.593, 6.003, -14.777], [-3.702, 5.814, -14.578], [1.454, 8.976, -13.37], [2.828, 7.423, -13.045], [2.87, 5.173, -12.646], [0.167, 1.907, -12.312], [-1.4, 5.868, -12.328], [-0.11, 9.728, -12.036], [-1.555, 3.767, -11.944], [1.439, 3.7, -11.869], [-3.022, 6.498, -10.909], [-0.068, 6.291, -10.716], [3.1, 6.099, -10.687], [-0.013, 9.435, -10.227], [-1.582, 3.368, -10.096], [1.529, 3.384, -10.065], [-0.045, 2.325, -10.012], [1.513, 8.424, -9.975], [-1.527, 8.526, -9.768], [1.519, 6.54, -9.602], [0.02, 0.362, -9.514], [-1.509, 6.656, -9.418], [0.089, 10.769, -8.908], [-1.553, 4.718, -8.87], [1.482, 4.715, -8.818], [-3.055, 6.759, -8.151], [3.063, 6.72, -8.139], [-0.006, 6.753, -8.102], [-3.04, 4.82, -7.422], [3.033, 4.863, -7.393], [-0.001, 4.876, -7.386], [-0.005, 2.937, -7.212], [1.535, 9.039, -7.179], [-1.525, 9.083, -7.12], [3.049, 8.054, -6.811], [-3.047, 8.092, -6.798], [0.002, 8.094, -6.792], [-1.532, 5.2, -6.282], [0.009, 11.321, -6.289], [1.517, 5.221, -6.264], [3.044, 7.61, -5.051], [0.0, 7.612, -5.042], [-3.044, 7.608, -5.05], [-1.519, 4.751, -4.484], [0.0, 10.878, -4.484], [1.519, 4.751, -4.484], [-1.519, 9.885, -4.196], [0.0, 3.757, -4.196], [1.519, 9.885, -4.196], [-1.519, 7.976, -3.866], [0.0, 1.848, -3.866], [1.519, 7.976, -3.866], [-1.519, 6.085, -3.178], [0.0, 12.213, -3.178], [1.519, 6.085, -3.178], [3.038, 8.141, -2.462], [0.0, 8.141, -2.462], [-3.038, 8.141, -2.462], [3.038, 6.251, -1.775], [0.0, 6.251, -1.775], [-3.038, 6.251, -1.775], [3.038, 4.341, -1.445], [0.0, 4.341, -1.445], [-3.038, 4.341, -1.445], [-1.519, 3.348, -1.156], [0.0, 9.476, -1.156], [1.519, 3.348, -1.156], [-1.519, 6.604, -0.616], [0.0, 0.476, -0.616], [1.519, 6.604, -0.616], [-1.519, 2.88, 0.616], [0.0, 9.008, 0.616], [1.519, 2.88, 0.616], [-1.519, 6.136, 1.156], [0.0, 0.008, 1.156], [1.519, 6.136, 1.156], [3.038, 5.143, 1.445], [0.0, 5.143, 1.445], [-3.038, 5.143, 1.445], [-1.519, 9.361, 1.775], [0.0, 3.233, 1.775], [1.519, 9.361, 1.775], [-1.519, 7.471, 2.462], [0.0, 1.343, 2.462], [1.519, 7.471, 2.462], [-1.519, 3.399, 3.178], [0.0, 9.527, 3.178], [1.519, 3.399, 3.178], [3.038, 7.636, 3.866], [0.0, 7.636, 3.866], [-3.038, 7.636, 3.866], [3.038, 5.727, 4.196], [0.0, 5.727, 4.196], [-3.038, 5.727, 4.196], [-1.519, 4.734, 4.484], [0.0, 10.861, 4.484], [1.519, 4.734, 4.484], [-1.525, 8.005, 5.036], [0.006, 1.877, 5.036], [1.52, 7.989, 5.053], [-1.519, 4.285, 6.274], [-0.0, 10.413, 6.275], [1.519, 4.312, 6.29], [-1.529, 7.52, 6.782], [0.014, 1.391, 6.782], [1.521, 7.535, 6.823], [3.052, 6.56, 7.168], [-0.011, 6.56, 7.168], [-3.037, 6.523, 7.179], [3.048, 4.657, 7.408], [-0.01, 4.658, 7.407], [-3.038, 4.582, 7.415], [-1.524, 8.873, 8.082], [0.004, 2.745, 8.08], [1.521, 8.859, 8.139], [-1.49, 4.761, 8.867], [-0.028, 10.888, 8.869], [1.519, 4.876, 8.902], [1.518, 2.997, 9.354], [-1.472, 2.873, 9.575], [-0.05, 9.004, 9.582], [-3.039, 7.111, 9.906], [0.03, 7.108, 9.991], [3.009, 7.105, 9.994], [-1.485, 6.118, 10.086], [4.524, 6.114, 10.091], [1.518, 6.096, 10.349], [1.52, 9.384, 10.666], [0.104, 3.106, 10.699], [-1.628, 9.235, 10.699], [-1.683, 5.916, 11.959], [0.174, 12.046, 11.964], [-3.042, 8.134, 12.021], [1.52, 5.854, 12.233], [-3.026, 4.192, 12.49], [-0.229, 5.974, 13.559], [3.264, 5.971, 13.555], [-0.762, 9.001, 14.061], [-0.735, 2.874, 14.087], [1.524, 8.97, 16.19], [1.559, 2.814, 16.162], [-2.968, 5.891, 15.863], [1.503, 5.901, 16.165], [-0.806, 5.907, 18.278], [3.929, 5.916, 18.032], [-0.718, 8.985, 18.353], [-0.747, 2.839, 18.3], [1.618, 8.877, 20.498], [1.507, 2.764, 20.399], [-3.197, 5.81, 20.497], [1.629, 5.835, 20.428]]}, "structure_relaxed_in_r2scan": {"lattice_angstrom": [[4.557, 6.128, 0.0], [-4.557, 6.128, 0.0], [-1.402, 2.891, 37.062]], "species": ["Sb", "Sb", "Sb", "Y", "O", "Y", "Y", "Y", "O", "O", "O", "O", "O", "O", "Ga", "Ga", "Ga", "O", "O", "O", "Ga", "Ga", "Ga", "O", "O", "O", "O", "O", "O", "Ga", "Ga", "Ga", "O", "O", "O", "Ga", "Ga", "Ga", "O", "O", "O", "O", "O", "O", "Ga", "Ga", "Ga", "O", "O", "O", "Ga", "Ga", "Ga", "O", "O", "O", "O", "O", "O", "Ga", "Ga", "Ga", "O", "O", "O", "Ga", "Ga", "Ga", "O", "O", "O", "O", "O", "O", "Ga", "Ga", "Ga", "O", "O", "O", "Ga", "Ga", "Ga", "O", "O", "O", "O", "O", "O", "Ga", "Ga", "Ga", "O", "O", "O", "Ga", "Ga", "Ga", "O", "O", "O", "O", "O", "O", "Ga", "Ga", "Ga", "O", "O", "O", "Ga", "Ga", "Ga", "O", "O", "O", "O", "O", "O", "Ga", "Ga", "Ga", "O", "O", "O", "Ga", "Ga", "Ga", "O", "O", "O", "O", "O", "Y", "O", "Y", "Y", "Y", "Sb", "Sb", "Y", "Y", "Sb", "Sb", "Y", "Y", "Sb", "Sb", "Y", "Y", "Sb", "Sb"], "cartesian_positions_angstrom": [[0.733, 3.186, -15.586], [0.647, 5.968, -14.7], [-3.657, 5.949, -14.472], [1.38, 9.013, -13.435], [2.791, 7.521, -12.928], [2.925, 5.278, -12.631], [0.145, 2.21, -12.575], [-1.421, 5.937, -12.321], [-0.098, 9.764, -12.01], [-1.554, 3.844, -11.959], [1.5, 3.793, -11.84], [-2.969, 6.423, -10.774], [-0.066, 6.321, -10.674], [3.068, 6.062, -10.611], [-0.01, 9.455, -10.214], [-1.568, 3.377, -10.136], [1.533, 3.389, -10.07], [-0.034, 2.334, -10.084], [1.52, 8.456, -9.923], [-1.521, 8.546, -9.734], [1.516, 6.555, -9.603], [0.036, 0.389, -9.566], [-1.517, 6.659, -9.412], [0.076, 10.784, -8.863], [-1.539, 4.694, -8.839], [1.478, 4.705, -8.785], [-3.049, 6.757, -8.104], [3.062, 6.742, -8.116], [-0.02, 6.762, -8.068], [-3.042, 4.836, -7.428], [3.042, 4.883, -7.418], [-0.003, 4.881, -7.4], [-0.003, 2.944, -7.159], [1.529, 9.059, -7.106], [-1.527, 9.103, -7.062], [3.046, 8.064, -6.812], [-3.042, 8.097, -6.796], [-0.004, 8.106, -6.789], [-1.529, 5.207, -6.259], [0.008, 11.339, -6.262], [1.519, 5.227, -6.249], [3.043, 7.626, -5.027], [-0.001, 7.622, -5.018], [-3.042, 7.622, -5.026], [-1.519, 4.751, -4.484], [0.0, 10.878, -4.484], [1.519, 4.751, -4.484], [-1.519, 9.885, -4.196], [0.0, 3.757, -4.196], [1.519, 9.885, -4.196], [-1.519, 7.976, -3.866], [0.0, 1.848, -3.866], [1.519, 7.976, -3.866], [-1.519, 6.085, -3.178], [0.0, 12.213, -3.178], [1.519, 6.085, -3.178], [3.038, 8.141, -2.462], [0.0, 8.141, -2.462], [-3.038, 8.141, -2.462], [3.038, 6.251, -1.775], [0.0, 6.251, -1.775], [-3.038, 6.251, -1.775], [3.038, 4.341, -1.445], [0.0, 4.341, -1.445], [-3.038, 4.341, -1.445], [-1.519, 3.348, -1.156], [0.0, 9.476, -1.156], [1.519, 3.348, -1.156], [-1.519, 6.604, -0.616], [0.0, 0.476, -0.616], [1.519, 6.604, -0.616], [-1.519, 2.88, 0.616], [0.0, 9.008, 0.616], [1.519, 2.88, 0.616], [-1.519, 6.136, 1.156], [0.0, 0.008, 1.156], [1.519, 6.136, 1.156], [3.038, 5.143, 1.445], [0.0, 5.143, 1.445], [-3.038, 5.143, 1.445], [-1.519, 9.361, 1.775], [0.0, 3.233, 1.775], [1.519, 9.361, 1.775], [-1.519, 7.471, 2.462], [0.0, 1.343, 2.462], [1.519, 7.471, 2.462], [-1.519, 3.399, 3.178], [0.0, 9.527, 3.178], [1.519, 3.399, 3.178], [3.038, 7.636, 3.866], [0.0, 7.636, 3.866], [-3.038, 7.636, 3.866], [3.038, 5.727, 4.196], [0.0, 5.727, 4.196], [-3.038, 5.727, 4.196], [-1.519, 4.734, 4.484], [0.0, 10.861, 4.484], [1.519, 4.734, 4.484], [-1.524, 7.992, 5.016], [0.005, 1.862, 5.018], [1.519, 7.978, 5.036], [-1.519, 4.279, 6.259], [-0.001, 10.405, 6.26], [1.519, 4.3, 6.268], [-1.53, 7.511, 6.779], [0.01, 1.383, 6.781], [1.518, 7.526, 6.825], [3.048, 6.542, 7.108], [-0.012, 6.541, 7.107], [-3.038, 6.508, 7.123], [3.043, 4.642, 7.419], [-0.006, 4.641, 7.418], [-3.039, 4.572, 7.427], [-1.527, 8.864, 8.052], [0.009, 2.734, 8.056], [1.516, 8.853, 8.119], [-1.492, 4.76, 8.843], [-0.03, 10.885, 8.846], [1.518, 4.858, 8.875], [1.519, 2.968, 9.357], [-1.478, 2.864, 9.597], [-0.047, 8.992, 9.599], [-3.044, 7.095, 9.864], [0.039, 7.086, 9.928], [2.997, 7.086, 9.929], [-1.488, 6.116, 10.086], [4.52, 6.111, 10.094], [1.518, 6.078, 10.36], [1.517, 9.382, 10.657], [0.105, 3.086, 10.663], [-1.628, 9.217, 10.667], [-1.684, 5.924, 11.934], [0.158, 12.05, 11.944], [-3.04, 8.09, 12.044], [1.518, 5.846, 12.222], [-3.035, 4.19, 12.514], [-0.24, 5.969, 13.582], [3.262, 5.966, 13.589], [-0.773, 8.999, 14.028], [-0.728, 2.864, 14.037], [1.532, 8.947, 16.165], [1.547, 2.807, 16.129], [-2.998, 5.878, 15.758], [1.466, 5.889, 16.152], [-0.873, 5.889, 18.243], [3.881, 5.896, 18.009], [-0.711, 8.931, 18.254], [-0.726, 2.856, 18.243], [1.626, 8.836, 20.424], [1.565, 2.767, 20.358], [-3.422, 5.798, 20.498], [2.202, 5.826, 20.681]]}}], "notes_on_the_results": {"notes": ["in cell 1 one or more of the contact's atoms have at least four O neighbours, as in their oxide, which the mixed layer's thickness can miss; the barrier is that of this reacted interface", "in cell 1 the two interfaces together hold much more O than the semiconductor's formula gives, as the search could add and remove atoms; a real contact with less O to draw on could have another barrier", "at electron barriers under 0.31 eV the Fermi level is inside r²SCAN's own conduction band, whose electrons may hold the barrier up", "a negative interface energy may mean that the two crystals gain by reacting, or may come from where a free chemical potential was put in its range. The barrier is that of the arrangements found, and another search could give a different one", "the search could add or remove atoms at the chemical potentials given, as if from a reservoir, and the interface energy includes what that gained; had the two crystals been their only source, with pure elements left over, the same cells would give −0.02 J/m², or less if those elements reacted in turn", "the valence edge is the highest level on the k-mesh, without spin–orbit coupling, so the gap and the hole barrier may be a little over this method's converged values"]}, "run_times": ["structure search with the learned potential PET-MAD, 2 runs (152 to 196 atoms): 651 to 789 s each on 16 vCPUs (AMD EPYC).", "r²SCAN relaxation (152 atoms): 407 s on 16 vCPUs (Intel Xeon).", "r²SCAN single point (152 atoms): 771 s on 16 vCPUs (Intel Xeon)."]}